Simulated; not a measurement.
{"formula": "CsSrTmBr6", "space_group": "P312", "property": "effective masses", "method": {"name": "r²SCAN+rVV10 without spin–orbit coupling or phonons, as the bare bands' conductivity masses, averaged over each edge's carriers at 300 K", "program": "Our DFT code and BoltzTraP2 26.3.1"}, "notes": ["A carrier's mass is the harmonic mean over directions.", "The distance to the next band is the least at one k-point, among the states within 0.1 eV of the edge.", "Real 4f levels, which are left out, can lie within the gap, and then take the place of a band edge.", "Coordinates of k are in the reciprocal axes of the conventional cell.", "The remaining notes are on the crystal's structure and ground state.", "Tm is calculated as trivalent, with its 4f electrons held in the core, so their moment and levels are left out. Its PAW file is pslibrary's, regenerated with an added f projector that was set by agreement with VASP.", "Tm's empty 4f level may really lie below the conduction band, and narrow the gap.", "The gap in r²SCAN+rVV10 is usually too narrow, unless a real 4f level lies inside it."], "caution": "Some of these results are doubtful; see the notes after them.", "structure": {"cell": {"a": 7.619, "c": 7.394}, "sites": [["Cs", "1a", 0, 0, 0], ["Sr", "1d", "1/3", "2/3", 0.5], ["Tm", "1f", "2/3", "1/3", 0.5], ["Br", "6l", 0.3927, 0.0269, 0.7213]], "relaxed_in": "r²SCAN+rVV10", "starting_structure": "a calculated one from the Alexandria database"}, "values": {"electron_mass_mₑ": 3.7, "electron_masses_by_direction_mₑ": {"in the ab plane": 4.1, "along c": 3.0}, "electron_density_of_states_mass_mₑ": 7.2, "effective_density_of_conduction_states_at_300_K_per_cm3": 4.8e+20, "conduction_bottom_at": "M", "distance_to_the_next_conduction_band_eV": 0.01, "hole_mass_mₑ": 10, "hole_masses_by_direction_mₑ": {"in the ab plane": 14, "along c": 6.5}, "hole_density_of_states_mass_mₑ": 11, "effective_density_of_valence_states_at_300_K_per_cm3": 8.8e+20, "valence_top_at": "near k = (0.32, 0.32, 0.13)", "distance_to_the_next_valence_band_eV": 0.0}, "ground_state": {"method": "r²SCAN+rVV10", "program": "our DFT code", "energy_above_hull_meV_per_atom": 53, "magnetic_order_without_4f_moments": "none"}, "notes_on_the_results": {"notes": ["HSE06 puts the conduction bottom at Γ, so the electrons' masses may differ from these."], "on_the_method": {"known_error": "We have no test on bands as narrow as its electrons' and holes', whose masses depend strongly on the functional, and whose real carriers often hop as small polarons."}}, "run_times": {"this_property": ["Our DFT code, r²SCAN+rVV10 single point with band energies, 3 runs (9 atoms, 3×3×3 k-mesh): from 14 s (bands at 1 k-point) to 18 s (bands at 21 k-points) on 4 vCPUs (Intel Xeon), summing to 48 s.", "Our DFT code, r²SCAN+rVV10 single point with band energies, 4 runs (9 atoms, 3×3×3 k-mesh): from 18 s (bands at 145 k-points) to 40 s (bands at 320 k-points) on 16 vCPUs (Intel Xeon), summing to 1.7 min.", "BoltzTraP2, band interpolation and Boltzmann transport (9 atoms, 13 bands, 335 irreducible k-points): 15 s on 4 vCPUs (AMD EPYC).", "Together these used 32 vCPU-minutes."]}}